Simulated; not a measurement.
{"formula": "Ag2AuGaF6", "space_group": "C2/m", "property": "band gap", "method": {"name": "HSE06, without phonons or spin–orbit coupling, but for the values that name the coupling", "program": "dft", "known_error": "In our tests on 80 compounds of Cu or Ag, HSE06 missed the measured gap by 0.35 eV on average, and was usually too narrow."}, "notes": ["HSE06's band edges were sought on its k-mesh, at points where the ground state's bands lie at or near their edges, and where its own levels pointed to a narrower gap. So a place that symmetry doesn't fix is usually taken from those bands, and is only rough.", "The change that spin–orbit coupling makes to the gap is from HSE06 made self-consistent with it.", "Coordinates of k are in the reciprocal axes of the conventional cell."], "structure": {"cell": {"a": 6.992, "b": 8.442, "c": 5.07, "beta": 110.9}, "sites": [["Ag", "4g", 0, 0.1729, 0], ["Au", "2c", 0, 0, 0.5], ["Ga", "2d", 0, 0.5, 0.5], ["F", "4i", 0.3069, 0, 0.6992], ["F", "8j", 0.1534, 0.3425, 0.7432]], "relaxed_in": "r²SCAN", "starting_structure": "a calculated one from the Alexandria database"}, "values": {"band_gap_eV": 2.84, "gap_type": "indirect", "valence_top_at": "near k = (0.2, 0, 0.2)", "conduction_bottom_at": "Γ", "least_direct_gap_eV": 2.94, "least_direct_gap_at": "Γ", "band_gap_with_spin_orbit_eV": 2.79, "least_direct_gap_with_spin_orbit_eV": 2.93}, "ground_state": {"method": "r²SCAN", "program": "dft", "energy_above_hull_meV_per_atom": 42, "band_gap_eV": 1.64, "band_gap_with_spin_orbit_eV": 1.62, "magnetic_order": "none"}, "run_times": {"this_property": ["HSE06 single point with band energies, 2 runs (10 atoms): 10 s (24 k-points, bands at 2 k-points) and 17 s (80 k-points, bands at 4 k-points) on 16 vCPUs (AMD EPYC).", "HSE06+SOC single point with band energies (10 atoms, 24 k-points, bands at 2 k-points): 60 s on 16 vCPUs (AMD EPYC).", "Together these used 23 vCPU-minutes."]}}